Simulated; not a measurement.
{"material": "A free film of polar orthorhombic (Pca2₁) ZrO2 with (001) faces, 3 layers of cations thick, at its crystal's own lattice, with 2 × (H2O taken up) on each face of the cell, with 1 × (H⁺ taken off on the polarisation's positive face and H⁺ added on its negative one) in the cell", "series": ["A free film of polar orthorhombic (Pca2₁) ZrO2 with (001) faces, at its crystal's own lattice, with 2 × (H2O taken up) on each face of the cell, with 1 × (H⁺ taken off on the polarisation's positive face and H⁺ added on its negative one) in the cell. What changes is the thickness.", "A free film of a compound in the phase polar orthorhombic (Pca2₁) with (001) faces, 3 layers of cations thick, at its crystal's own lattice, with 2 × (H2O taken up) on each face of the cell, with 1 × (H⁺ taken off on the polarisation's positive face and H⁺ added on its negative one) in the cell. What changes is the compound."], "method": "Plane-wave PAW DFT in VASP 6.6.1, with static nuclei and a 600 eV cutoff, on a neutral periodic film of Zr6O16H8 with 14 Å of vacuum and a dipole correction. It was cut from the crystal's r²SCAN+rVV10 structure (indexed on a cell of 5.273, 5.062 and 5.085 Å at 90.0°, 90.0° and 90.0°), with a face of 5.062 × 5.273 Å at 90.0°. Energies are on a 2×2 k-mesh that is shifted off Γ. Levels are on a 2×2 one with Γ, which can miss a band's edge, and so are HSE06's energies, as differences from r²SCAN+rVV10's. One-shot HSE06 is HSE06's energy and levels on r²SCAN+rVV10's orbitals, without self-consistency. There is no vibrational energy, substrate or electrode. The learned potential PET-MAD, with an electrostatic term of ours, relaxed 1088 arrangements of a face on 1 cut of the crystal, with the inside held, and then 42 whole films. It also relaxed 1 start made from the forms that like films take at another thickness or strain, in a smaller cell or in a like compound. With steps from PET-MAD, r²SCAN+rVV10 relaxed 3 structures, and this is the lowest that keeps the phase. The others ended +0.05 and +0.12 eV from it. No larger cell was searched, and no other phase unless this film or a like one fell into it. Every atom was free, with no symmetry. The other functionals' values are single points on that structure and on its crystal's. By our own marks, a film keeps its phase if at most a twentieth of its middle layers' bonds break, as few are new, and as vectors they lie within 0.35 Å of the crystal's on average. A bond that moves by over 1.2 Å counts as broken.", "known_errors": ["We have no measured energy for this sort of ending.", "The crystals' ionisation energies in HSE06, one-shot or self-consistent, against 9 from photoemission on oxides and GaN: 7% off on average (our mark is 10%), and 3 are too large in size; the changes between them are 71% off (mark 50%), and 24 of 27 go the right way. This missed our marks.", "A search with twice the effort, from another seed, found a lower form, by over 0.02 J/m², in 3 of 34 films with an ending or moved ions that keep their phase. The largest gain was 0.09 J/m², or 8% of their mean surface energy.", "The records give the forms so found, but a film with no such start may have missed as much.", "With hydrogen on the faces, the levels depend on which of several nearly tied arrangements is lowest. In 33 of our first 94 watered films with several forms, those within 0.1 eV of each other differed by over 0.5 eV in the vacuum's step, and by up to 1.9 eV, or 30% of an ionisation energy.", "In PBEsol, Quantum ESPRESSO's energies for each area differ from VASP's by 1.1% on average, in 82 of our bare films.", "On average over the 319 of our bare ZrO2 films that had both, one-shot HSE06 differs from self-consistent HSE06 by 0.2% in the energy for each area, +0.05 eV (+0.6%) in the ionisation energy and +0.12 eV (+2.4%) in the gap."], "doubts": ["Some of these results are doubtful; see the notes after them."], "thickness_at_the_crystal's_density_nm": 0.76, "r²SCAN+rVV10_phase": "Of the 28 bonds that its middle has as cut, it has broken 0, and it has made 0 new. As vectors they lie 0.07 Å from the crystal's. The coordination there is 6.7. So it keeps its phase.", "energies": {"about": "The film's energy over that of its crystal and the gases, for the area of its two faces, so it's their mean. The cell takes up 4 H2O, as free molecules at 0 K.", "surface_energy_J_per_m2": {"r²SCAN+rVV10": -0.193, "r²SCAN": -0.226, "PBEsol": -0.283, "LDA": -0.6, "one-shot HSE06": -0.101, "HSE06": -0.106}, "the_compound's_usual_phase": "monoclinic (P2₁/c)", "the_film's_energy_over_that_phase's_crystal_and_the_gases_meV_per_cation": {"r²SCAN+rVV10": -72.4, "r²SCAN": -75.8, "PBEsol": -104.8, "LDA": -293.0, "one-shot HSE06": 6.3, "HSE06": 3.9}, "its_own_crystal's_part_of_that_meV_per_cation": {"r²SCAN+rVV10": 34.8, "r²SCAN": 50.0, "PBEsol": 52.3, "LDA": 40.1, "one-shot HSE06": 62.4, "HSE06": 62.7}, "coverage": "7.49 × (H2O taken up) per nm²", "energy_of_the_change_from_the_bare_film_eV": {"for": "the whole cell", "r²SCAN+rVV10": -8.723, "r²SCAN": -8.052, "PBEsol": -7.846, "LDA": -9.718, "one-shot HSE06": -7.219, "HSE06": -7.235, "methods_agree_on_the_sign": "yes"}}, "r²SCAN+rVV10_stress": {"about": "The film's stress beyond its crystal's, as the mean of its two faces. It's positive where a face would shrink, and x is along the cell's first axis.", "surface_stress_N_per_m": {"xx": 0.08, "yy": -1.16, "xy": -1.02}}, "r²SCAN+rVV10_polarisation": {"the_crystal's_bound_charge_by_formal_charges": "0.91 e on each face of the cell (55 μC/cm²), positive on the bottom", "opposite_charge_of_the_moved_ions_e": 1, "cations'_mean_shift_against_the_anions_along_x_y_and_the_normal_A": {"in_the_crystal": [0.0, 0.0, -0.289], "in_the_film's_middle": [0.015, -0.019, -0.301]}, "about_that_shift": "The film's is the crystal's, plus the mean change in each middle cation's offset from the centre of the 8 anions that are its nearest in the unstrained crystal. ", "that_shift_in_the_middle_along_the_crystal's_as_percent_of_it": 104}, "levels_eV": {"the_top's_vacuum_over_the_bottom's": {"r²SCAN+rVV10": -0.32, "r²SCAN": -0.32, "PBEsol": -0.3, "LDA": -0.31, "HSE06": -0.38}, "about_the_edges": "Against the vacuum beside each face. The film's own edges are its last filled and first empty levels, wherever in the film they lie. The crystal's edges are those of the bulk, placed by the mean potential at the middle layers' cations, so they leave out surface states and confinement.", "the_film's_own_edges": {"r²SCAN+rVV10": {"top": {"ionisation_energy": 5.74, "electron_affinity": 1.3}, "bottom": {"ionisation_energy": 6.07, "electron_affinity": 1.63}, "gap": 4.43}, "one-shot HSE06": {"top": {"ionisation_energy": 6.51, "electron_affinity": 0.83}, "bottom": {"ionisation_energy": 6.83, "electron_affinity": 1.16}, "gap": 5.68}, "HSE06": {"top": {"ionisation_energy": 6.44, "electron_affinity": 0.87}, "bottom": {"ionisation_energy": 6.82, "electron_affinity": 1.24}, "gap": 5.58}}, "the_crystal's_edges": {"r²SCAN+rVV10": {"top": {"ionisation_energy": 5.81, "electron_affinity": 1.43}, "bottom": {"ionisation_energy": 6.14, "electron_affinity": 1.76}, "gap": 4.38}, "one-shot HSE06": {"top": {"ionisation_energy": 6.56, "electron_affinity": 0.95}, "bottom": {"ionisation_energy": 6.89, "electron_affinity": 1.28}, "gap": 5.61}, "HSE06": {"top": {"ionisation_energy": 6.53, "electron_affinity": 1.02}, "bottom": {"ionisation_energy": 6.91, "electron_affinity": 1.4}, "gap": 5.51}}, "change_in_the_crystal's_ionisation_energy_from_the_bare_film_as_the_faces'_mean": {"r²SCAN+rVV10": -1.44, "one-shot HSE06": -1.43, "HSE06": -1.44, "methods_agree_on_the_sign": "yes"}}, "r²SCAN+rVV10_structure": {"about": "Coordinations are Hoppe's effective ones, with their weighted bond lengths. An anion's charge is Bader's, with its hydrogens'. A face's anions are those down to 1.2 Å under its outer layer of cations.", "space_group_within_0.05_A": "P1", "its_cut_leaves_two_like_faces": false, "the_crystal": {"coordination": 6.8, "bond_A": 2.148, "bader_charge_e": 2.68, "anions": ["4 O on 3 cations at 2.12 Å, -1.33 e", "4 O on 4 cations at 2.19 Å, -1.35 e"]}, "layers_of_cations_from_the_top": {"coordination": [6.7, 6.7, 6.8], "bond_A": [2.147, 2.15, 2.147], "bader_charge_e": [2.69, 2.68, 2.69]}, "spacings_between_them_A": [2.523, 2.545], "their_changes_from_the_crystal's_percent": [-0.8, 0.1], "each_face's_anions_and_any_foreign_ones_inside": {"top": ["2 O on 3 cations at 2.11 Å, -1.32 e", "1 OH on 1 cation at 2.16 Å, -0.70 e", "2 OH on 2 cations at 2.20 Å, -0.69 e", "1 OH2 on 1 cation at 2.29 Å, -0.02 e"], "bottom": ["1 O on 2 cations at 2.03 Å, -1.30 e", "3 OH on 2 cations at 2.18 Å, -0.69 e"]}, "cell_A": [[5.062, 0.0, 0.0], [0.0, 5.273, 0.0], [0.0, 0.0, 23.7]], "fractional_positions": {"H": "0.9337 0.3501 0.7057; 0.4693 0.1938 0.6923; 0.9876 0.7485 0.6866; 0.8278 0.0003 0.6705; 0.3076 0.5559 0.6665; 0.2054 0.4950 0.3420; 0.7168 0.8964 0.3347; 0.4805 0.2401 0.2943", "O": "0.0083 0.9355 0.6782; 0.9826 0.4586 0.6749; 0.5414 0.1601 0.6555; 0.4516 0.6625 0.6523; 0.9344 0.1398 0.5708; 0.0574 0.6463 0.5694; 0.4550 0.2637 0.5494; 0.5430 0.7675 0.5488; 0.9196 0.3750 0.4675; 0.0763 0.8702 0.4654; 0.5385 0.7301 0.4414; 0.4565 0.2337 0.4395; 0.9247 0.1284 0.3663; 0.0878 0.6196 0.3607; 0.5733 0.7701 0.3342; 0.4307 0.2742 0.3327", "Zr": "0.7317 0.4651 0.6010; 0.2687 0.9623 0.5996; 0.2627 0.5315 0.4944; 0.7384 0.0297 0.4933; 0.7289 0.4558 0.3869; 0.2703 0.9647 0.3860"}}, "notes_on_the_results": {"doubts": ["The bare film that its change counts from is only metastable, 0.75 J/m² over one that has left the phase, in r²SCAN+rVV10."]}, "run_times": ["a crystal's r²SCAN+rVV10 relaxation in VASP, with steps from PET-MAD, 2 runs (12 atoms): 274 to 1,361 s each on 16 vCPUs (AMD EPYC).", "a search of the faces with the learned potential PET-MAD, 5 runs (18 to 30 atoms): 211 to 529 s each on 16 vCPUs (AMD EPYC, Intel Xeon).", "a film's r²SCAN+rVV10 relaxation in VASP, with steps from PET-MAD, 3 runs (30 atoms): 232 to 340 s each on 16 vCPUs (AMD EPYC).", "relaxations with the learned potential PET-MAD, 3 runs (18 to 30 atoms): 26 to 37 s each on 8 vCPUs (AMD EPYC).", "a film's single points in VASP, in r²SCAN+rVV10, r²SCAN, PBEsol and the LDA, with Bader's charges by critic2 (30 atoms): 269 s on 16 vCPUs (AMD EPYC).", "a film's one-shot HSE06 single point in VASP, after one in r²SCAN+rVV10, 2 runs (18 to 30 atoms): 133 to 145 s each on 16 vCPUs (AMD EPYC, Intel Xeon).", "a film's HSE06 single point in VASP, after one in r²SCAN+rVV10, 2 runs (18 to 30 atoms): 685 to 1,099 s each on 16 vCPUs (AMD EPYC, Intel Xeon).", "a crystal's single points in VASP, in r²SCAN+rVV10, r²SCAN, PBEsol and the LDA, with Bader's charges by critic2 (12 atoms): 222 s on 8 vCPUs (AMD EPYC).", "a crystal's one-shot HSE06 single point in VASP, after one in r²SCAN+rVV10, 3 runs (12 atoms): 152 to 197 s each on 8 vCPUs (AMD EPYC).", "a crystal's HSE06 single point in VASP, after one in r²SCAN+rVV10 (12 atoms): 718 s on 16 vCPUs (AMD EPYC).", "a crystal's single points in VASP, in r²SCAN+rVV10, r²SCAN, PBEsol and the LDA, with Bader's charges by critic2, 2 runs (12 atoms): 179 to 240 s each on 16 vCPUs (AMD EPYC).", "a crystal's HSE06 single point in VASP, after one in r²SCAN+rVV10, 2 runs (12 atoms): 1,148 to 1,197 s each on 32 vCPUs (AMD EPYC).", "a film's r²SCAN+rVV10 relaxation in VASP, with steps from PET-MAD, 6 runs (18 atoms): 275 to 2,120 s each on 8 vCPUs (AMD EPYC, Intel Xeon).", "a film's single points in VASP, in r²SCAN+rVV10, r²SCAN, PBEsol and the LDA, with Bader's charges by critic2 (18 atoms): 306 s on 8 vCPUs (Intel Xeon).", "a molecule's r²SCAN+rVV10 relaxation in VASP, and its single points in the other functionals (3 atoms): 457 s on 16 vCPUs (AMD EPYC)."]}